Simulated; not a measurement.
{"formula": "La2Ag2Zn15", "space_group": "R-3m", "property": "plasma frequency and Fermi velocity", "method": {"name": "r²SCAN", "program": "The DFT code and BoltzTraP2 26.3.1", "known_error": "In our tests on 28 metals, its plasma frequencies missed the measured ones by 13% in the median and were mostly too high, most of all in the magnets Fe and FeSn, at 1.7 and 2.6 times the measured."}, "notes": ["BoltzTraP2 interpolated the bands from 1353 irreducible k-points. The sums over the Fermi surface are at 300 K, without spin–orbit coupling. The plasma frequency is Drude's, unscreened. All electrons are taken to have one mean free path λ, which isn't calculated. Correlations that make electrons heavier are left out."], "structure": {"cell": {"a": 9.089, "c": 13.26}, "sites": [["La", "6c", 0, 0, 0.3415], ["Ag", "6c", 0, 0, 0.1053], ["Zn", "9d", 0.5, 0, 0.5], ["Zn", "18f", 0.2898, 0, 0], ["Zn", "18h", 0.1638, 0.8362, 0.4891]], "relaxed_in": "r²SCAN", "starting_structure": "a calculated one from the Alexandria database"}, "values": {"plasma_frequency_eV": 3.79, "rms_fermi_velocity_1e5_m_per_s": 4.95, "resistivity_times_mean_free_path_1e-16_ohm_m2": 18.5, "lowest_plasma_frequency_eV": 3.53, "highest_plasma_frequency_eV": 4.27, "resistivity_times_mean_free_path_along_best_axis_1e-16_ohm_m2": 15.0, "resistivity_times_mean_free_path_along_worst_axis_1e-16_ohm_m2": 20.9}, "ground_state": {"method": "r²SCAN", "program": "dft", "energy_above_hull_meV_per_atom": 0, "magnetic_order": "none"}, "notes_on_the_results": {"notes": ["The plasma frequency is 3.53 eV in the ab plane and 4.27 along c, with a root mean square of 3.79. On their own k-mesh, these sums have 0.37 states per eV and atom at the Fermi level.", "The resistivity times λ is 20.9 × 10⁻¹⁶ Ω m² in the ab plane and 15.0 along c, with a harmonic mean of 18.5."]}, "run_times": {"this_property": ["r²SCAN single point with band energies, 9 runs (19 atoms, 175 k-points): from 11 s (bands at 35 k-points) to 1.7 min (bands at 1,353 k-points) on 16 vCPUs (AMD EPYC), summing to 7.2 min.", "BoltzTraP2, band interpolation and Boltzmann transport, 5 runs (19 atoms, 6 bands): from 4 s (213 irreducible k-points) to 16 s (1,353 irreducible k-points) on 4 vCPUs (AMD EPYC), summing to 35 s.", "Together these used 2.0 vCPU-hours."]}}